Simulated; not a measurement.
{"formula": "SrNb6O16", "space_group": "Amm2", "property": "phonon spectrum", "method": {"name": "harmonic phonons by finite displacements in r²SCAN", "program": "Our DFT code for the forces and phonopy 4.13 for the interpolation, with our own scripts for the force constants and sums", "known_error": "In our tests of r²SCAN, 11 of 136 crystals with a measured structure had an imaginary mode, and in 7 crystals whose lowest mode was at 20i to 73i cm⁻¹, VASP's lay within 9 cm⁻¹ of it."}, "notes": ["The force constants are from frozen waves at 8 distinct wavevectors, on a superlattice that is at least 15 Å across.", "The LO–TO splitting is from Born charges and ε∞ found by perturbation theory in our DFT code with r²SCAN.", "The optical frequencies at Γ are without the shift of the longitudinal modes.", "The zone's boundary is listed only where a wave doubles the cell.", "The dispersion's lines are in the reciprocal axes of the conventional cell, and run from Γ up to the wave that doubles the primitive cell. A point with * is interpolated, which is least sure for the lowest branches, and can make a real mode imaginary. At ζ = 0 the longitudinal modes have their shift for that direction.", "A negative frequency is an imaginary one.", "Wavevectors q are in the reciprocal axes of the conventional cell.", "The remaining notes are on the crystal's structure and ground state.", "The gap in r²SCAN is typically 20 to 30% too narrow, by our tests."], "caution": "Some of these results are doubtful; see the notes after them.", "structure": {"cell": {"a": 3.862, "b": 10.36, "c": 14.839}, "sites": [["Sr", "2a", 0, 0, -0.0004], ["Nb", "2b", 0.5, 0, 0.1915], ["Nb", "2b", 0.5, 0, 0.4052], ["Nb", "4e", 0.5, 0.1817, 0.8369], ["Nb", "4e", 0.5, 0.1869, 0.5837], ["O", "2a", 0, 0, 0.1748], ["O", "2a", 0, 0, 0.396], ["O", "2b", 0.5, 0, 0.5417], ["O", "2b", 0.5, 0, 0.8864], ["O", "4d", 0, 0.1716, 0.8601], ["O", "4d", 0, 0.1861, 0.5863], ["O", "4e", 0.5, 0.1242, 0.288], ["O", "4e", 0.5, 0.1277, 0.0845], ["O", "4e", 0.5, 0.1483, 0.7145], ["O", "4e", 0.5, 0.1926, 0.4452]], "relaxed_in": "r²SCAN", "starting_structure": "a calculated one from the Materials Project"}, "values": {"has_imaginary_modes": true, "most_imaginary_frequency_cm-1": -203, "most_imaginary_at": "Γ", "highest_frequency_cm-1": 958, "optical_frequencies_at_gamma_cm-1": [-203, -162, -149, -73, -40, -36, 45, 98, 101, 113, 127, 134, 140, 141, 146, 164, 169, 174, 186, 191, 195, 197, 204, 212, 213, 228, 247, 252, 260, 264, 267, 267, 285, 300, 306, 310, 319, 328, 334, 337, 352, 368, 372, 399, 408, 414, 427, 449, 453, 454, 462, 470, 488, 513, 515, 524, 532, 575, 576, 629, 645, 675, 803, 842, 871, 873], "highest_longitudinal_frequency_at_gamma_cm-1": 942, "frequencies_at_zone_boundary_cm-1": {"q = (0, 1/2, 1/2)": [-193, -160, -154, -71, -36, -35, 59, 70, 89, 89, 103, 104, 112, 117, 125, 144, 146, 150, 160, 160, 163, 186, 192, 196, 202, 208, 219, 228, 230, 239, 252, 252, 254, 276, 278, 300, 302, 313, 321, 328, 344, 345, 350, 355, 378, 387, 388, 397, 409, 436, 448, 451, 466, 480, 484, 489, 517, 521, 521, 572, 575, 632, 638, 672, 755, 786, 842, 884, 899], "q = (0, 0, 1)": [-191, -164, -152, -71, -40, -34, 27, 54, 64, 75, 93, 106, 120, 121, 140, 142, 145, 146, 155, 155, 173, 174, 184, 198, 201, 216, 217, 233, 234, 249, 250, 259, 262, 276, 292, 292, 302, 310, 312, 317, 321, 327, 344, 366, 377, 387, 396, 423, 427, 438, 448, 449, 468, 476, 481, 490, 517, 521, 530, 551, 591, 639, 646, 670, 703, 764, 856, 865, 940], "q = (1/2, 1/2, 1/2)": [-27, 88, 89, 93, 98, 101, 108, 128, 128, 144, 153, 154, 166, 175, 186, 188, 199, 211, 218, 235, 237, 248, 260, 264, 282, 290, 296, 304, 310, 330, 333, 337, 340, 344, 348, 350, 363, 367, 377, 383, 384, 404, 406, 407, 419, 420, 430, 432, 438, 440, 464, 470, 473, 486, 512, 531, 568, 593, 600, 604, 623, 637, 646, 845, 873, 889, 910, 944, 951], "q = (1/2, 0, 1)": [33, 47, 75, 85, 92, 113, 120, 130, 132, 133, 148, 155, 173, 185, 189, 189, 202, 210, 229, 229, 240, 249, 250, 262, 272, 296, 300, 309, 309, 321, 327, 335, 339, 351, 360, 360, 369, 375, 379, 382, 386, 395, 396, 400, 414, 421, 428, 428, 437, 449, 462, 473, 473, 494, 511, 528, 560, 596, 600, 608, 617, 641, 646, 847, 875, 880, 912, 941, 958], "q = (1/2, 0, 0)": [50, 50, 73, 78, 97, 109, 110, 120, 127, 131, 153, 164, 166, 167, 174, 194, 204, 210, 216, 225, 248, 252, 266, 272, 286, 288, 295, 305, 311, 314, 324, 325, 332, 347, 351, 352, 370, 375, 380, 385, 385, 394, 397, 410, 414, 418, 420, 430, 442, 443, 457, 475, 490, 496, 513, 515, 559, 592, 599, 606, 626, 640, 647, 841, 879, 891, 910, 944, 948]}, "dispersion_cm-1": {"(ζ, 0, 0)": {"ζ = 0": [-166, -149, -105, -61, -36, 0, 0, 0, 45, 98, 101, 113, 127, 134, 139, 140, 146, 164, 169, 174, 184, 191, 195, 197, 204, 212, 213, 228, 247, 252, 260, 262, 264, 267, 285, 296, 306, 310, 319, 328, 334, 337, 352, 368, 372, 392, 399, 414, 426, 427, 449, 453, 454, 470, 475, 488, 513, 516, 532, 575, 576, 629, 645, 675, 803, 842, 871, 873, 908], "ζ = 1/4*": [43, 54, 59, 94, 101, 121, 122, 127, 133, 139, 150, 150, 173, 178, 186, 187, 188, 205, 208, 212, 221, 229, 231, 241, 246, 262, 263, 266, 269, 274, 275, 291, 297, 298, 315, 321, 332, 339, 342, 343, 360, 373, 380, 388, 391, 401, 408, 428, 442, 444, 456, 463, 470, 500, 502, 526, 564, 568, 582, 603, 620, 637, 638, 769, 851, 881, 886, 913, 929], "ζ = 1/2": [50, 50, 73, 78, 97, 109, 110, 120, 127, 131, 153, 164, 166, 167, 174, 194, 204, 210, 216, 225, 248, 252, 266, 272, 286, 288, 295, 305, 311, 314, 324, 325, 332, 347, 351, 352, 370, 375, 380, 385, 385, 394, 397, 410, 414, 418, 420, 430, 442, 443, 457, 475, 490, 496, 513, 515, 559, 592, 599, 606, 626, 640, 647, 841, 879, 891, 910, 944, 948]}, "(0, ζ, 0)": {"ζ = 0": [-203, -162, -149, -73, -40, -36, 0, 0, 0, 68, 98, 110, 127, 130, 137, 141, 146, 146, 169, 172, 186, 186, 191, 197, 204, 212, 213, 221, 247, 247, 252, 264, 267, 267, 282, 300, 306, 310, 311, 319, 334, 335, 352, 358, 368, 376, 399, 408, 414, 427, 449, 454, 462, 470, 488, 506, 513, 515, 524, 573, 576, 629, 641, 675, 770, 806, 842, 872, 873], "ζ = 1/2*": [-194, -160, -154, -71, -37, -34, 50, 71, 78, 97, 98, 104, 115, 121, 126, 137, 148, 151, 157, 163, 167, 176, 187, 198, 201, 218, 220, 228, 230, 238, 252, 253, 256, 269, 286, 292, 301, 319, 321, 323, 337, 346, 348, 361, 378, 387, 390, 396, 412, 435, 448, 451, 472, 473, 484, 490, 516, 519, 522, 576, 577, 630, 640, 672, 768, 772, 850, 869, 903], "ζ = 1": [-191, -164, -152, -71, -40, -34, 27, 54, 64, 75, 93, 106, 120, 121, 140, 142, 145, 146, 155, 155, 173, 174, 184, 198, 201, 216, 217, 233, 234, 249, 250, 259, 262, 276, 292, 292, 302, 310, 312, 317, 321, 327, 344, 366, 377, 387, 396, 423, 427, 438, 448, 449, 468, 476, 481, 490, 517, 521, 530, 551, 591, 639, 646, 670, 703, 764, 856, 865, 940]}, "(0, 0, ζ)": {"ζ = 0": [-203, -162, -149, -73, -40, -36, 0, 0, 0, 45, 101, 109, 113, 134, 140, 141, 143, 152, 164, 174, 183, 186, 191, 195, 204, 211, 212, 228, 233, 252, 260, 264, 266, 267, 285, 294, 300, 306, 310, 328, 330, 337, 350, 368, 372, 382, 408, 412, 414, 432, 449, 453, 462, 470, 488, 513, 515, 524, 532, 535, 575, 625, 645, 669, 717, 803, 842, 871, 942], "ζ = 1/2*": [-198, -162, -150, -73, -39, -35, 27, 46, 55, 85, 90, 97, 111, 132, 138, 143, 152, 152, 158, 170, 171, 174, 184, 195, 202, 208, 214, 233, 233, 253, 258, 258, 272, 277, 284, 295, 299, 305, 314, 316, 325, 333, 348, 366, 378, 386, 402, 417, 418, 438, 443, 459, 465, 473, 478, 499, 516, 523, 532, 545, 581, 631, 645, 669, 712, 787, 849, 867, 941], "ζ = 1": [-191, -164, -152, -71, -40, -34, 27, 54, 64, 75, 93, 106, 120, 121, 140, 142, 145, 146, 155, 155, 173, 174, 184, 198, 201, 216, 217, 233, 234, 249, 250, 259, 262, 276, 292, 292, 302, 310, 312, 317, 321, 327, 344, 366, 377, 387, 396, 423, 427, 438, 448, 449, 468, 476, 481, 490, 517, 521, 530, 551, 591, 639, 646, 670, 703, 764, 856, 865, 940]}}, "density_of_states": {"bin_width_cm-1": 50, "percent_of_modes": [1, 6, 10, 10, 9, 9, 10, 9, 8, 7, 3, 4, 5, 0, 0, 1, 1, 3, 2, 0], "percent_imaginary": 1.4}, "mean_frequency_cm-1": null, "zero_point_energy_meV_per_atom": null, "vibrational_entropy_J_per_K_mol_atoms": null, "isochoric_heat_capacity_J_per_K_mol_atoms": null}, "ground_state": {"method": "r²SCAN", "program": "our DFT code", "energy_above_hull_meV_per_atom": 19, "magnetic_order": "none"}, "notes_on_the_results": {"notes": ["There are imaginary modes at 4 of the 8 wavevectors that were calculated. The lowest calculated mode is 203i cm⁻¹ at Γ. It has 51% of its kinetic energy on O and 48% on Nb, and moves the atoms mostly along a. O moves furthest. So the crystal would distort at 0 K, unless zero-point motion prevents it. Heat can make such a structure stable, which harmonic phonons can't show.", "The sums over the modes don't count as values, since they need every mode to be real. With every imaginary mode, which is 1.4% of all, taken as a real one of the same size, the sums over the zone give a mean frequency of 356 cm⁻¹, a zero-point energy of 66.2 meV per atom, and at 298 K an entropy of 20.2 and a heat capacity of 19.2 J/(K·mol of atoms). The lowest gap in the spectrum runs from 647 to 669 cm⁻¹."]}, "run_times": {"this_property": ["Our DFT code, r²SCAN single point (23 atoms, 128 k-points): 47 s on 4 vCPUs (AMD EPYC).", "Our DFT code, r²SCAN single point, 274 runs: from 14 s (23 atoms, 128 k-points) to 2.5 min (92 atoms, 32 k-points) on 16 vCPUs (AMD EPYC), summing to 4.5 h.", "Our DFT code, r²SCAN DFPT permittivity and Born charges with their ground state (23 atoms, 63 k-points, further k-points of its own for the field's response): 26 s on 16 vCPUs (AMD EPYC).", "phonopy, phonon spectrum and thermal properties from given force constants (23 atoms): 13 s on 4 vCPUs (Intel Xeon).", "phonopy, phonon density of states from given force constants (23 atoms): 4 s on 4 vCPUs (Intel Xeon).", "phonopy, phonon dispersion from given force constants (23 atoms): 2 s on 4 vCPUs (Intel Xeon).", "Together these used 73 vCPU-hours."]}}